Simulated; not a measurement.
{"formula": "Sr2MgPt2", "space_group": "Immm", "property": "plasma frequency and Fermi velocity", "method": {"name": "r²SCAN", "program": "The DFT code and BoltzTraP2 26.3.1", "known_error": "In our tests on 28 metals, its plasma frequencies missed the measured ones by 13% in the median and were mostly too high, most of all in the magnets Fe and FeSn, at 1.7 and 2.6 times the measured."}, "notes": ["BoltzTraP2 interpolated the bands from 903 irreducible k-points. The sums over the Fermi surface are at 300 K, without spin–orbit coupling. The plasma frequency is Drude's, unscreened. All electrons are taken to have one mean free path λ, which isn't calculated. Correlations that make electrons heavier are left out."], "structure": {"cell": {"a": 4.398, "b": 5.962, "c": 9.411}, "sites": [["Sr", "4i", 0, 0, 0.3019], ["Mg", "2b", 0, 0.5, 0.5], ["Pt", "4g", 0, 0.2642, 0]], "relaxed_in": "r²SCAN", "starting_structure": "a calculated one, made by putting other elements into a structure from the Materials Project or the Crystallography Open Database and relaxing it with the learned potential PET-OMat"}, "values": {"plasma_frequency_eV": 4.63, "rms_fermi_velocity_1e5_m_per_s": 6.86, "resistivity_times_mean_free_path_1e-16_ohm_m2": 16.8, "lowest_plasma_frequency_eV": 3.62, "highest_plasma_frequency_eV": 5.24, "resistivity_times_mean_free_path_along_best_axis_1e-16_ohm_m2": 14.2, "resistivity_times_mean_free_path_along_worst_axis_1e-16_ohm_m2": 24.9}, "ground_state": {"method": "r²SCAN", "program": "dft", "energy_above_hull_meV_per_atom": 10, "magnetic_order": "none"}, "notes_on_the_results": {"notes": ["The plasma frequency is 5.24 eV along b, 4.86 along a and 3.62 along c, with a root mean square of 4.63. On their own k-mesh, these sums have 0.43 states per eV and atom at the Fermi level.", "The resistivity times λ is 14.2 × 10⁻¹⁶ Ω m² along b, 14.8 along a and 24.9 along c, with a harmonic mean of 16.8."]}, "run_times": {"this_property": ["r²SCAN single point with band energies, 2 runs (5 atoms, 432 k-points): 12 s (bands at 112 k-points) and 21 s (bands at 298 k-points) on 4 vCPUs (AMD EPYC).", "r²SCAN single point with band energies, 3 runs (5 atoms, 432 k-points): from 8 s to 10 s (both of those: bands at 320 k-points) on 16 vCPUs (AMD EPYC), summing to 27 s.", "BoltzTraP2, band interpolation and Boltzmann transport, 3 runs (5 atoms, 4 bands): from 8 s (112 irreducible k-points) to 10 s (903 irreducible k-points) on 4 vCPUs (AMD EPYC), summing to 27 s.", "Together these used 11 vCPU-minutes."]}}